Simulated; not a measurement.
{"formula": "Zn3MnS4", "space_group": "P3m1", "property": "infrared spectrum", "method": {"name": "r²SCAN, from the harmonic vibrations at Γ and the Born charges, with those charges from Berry phases, and with the electronic permittivity in HSE06", "program": "dft", "known_error": "In our tests of r²SCAN on 200 measured infrared and Raman lines of 41 crystals, half of the frequencies were within 1.6% and nine in ten within 7%, soft ones worst, but no intensity was compared with a measurement; none of those tests was on a magnet."}, "notes": ["By symmetry, the optical modes are 7A1 + 7E, seen in both Raman and infrared spectra.", "Only a few kinds of bond are examined in naming a mode's motion, so it may also stretch others.", "The magnetic order has less symmetry than the atoms, and the modes are averaged over its domains, so any splitting that it causes is left out.", "The lines are at their harmonic, transverse frequencies. Stability away from Γ wasn't calculated. Intensities are areas, averaged over directions and for a mole of the formula as it's written. A relative one has the largest as 100. Brackets give the direction of the field that is absorbed. Only the main shares of the kinetic energy are given.", "The remaining notes are on the crystal's structure and ground state.", "r²SCAN can choose the wrong magnetic order, or give one to a crystal that really has none."], "caution": "Some of these results are doubtful; see the notes after them.", "values": {"infrared_active_lines": 14, "strongest_line_cm-1": 274, "its_intensity_km_per_mol": 736, "total_intensity_km_per_mol": 2107, "highest_polar_longitudinal_frequency_cm-1": 349, "lines": [{"frequency_cm-1": 52, "symmetry": "E (⊥ c)", "relative_intensity": 0, "raman_active": true, "kinetic_energy": "Zn 56%, S 30%"}, {"frequency_cm-1": 57, "symmetry": "E (⊥ c)", "relative_intensity": 0, "raman_active": true, "kinetic_energy": "Zn 41%, S 31%, Mn 28%"}, {"frequency_cm-1": 70, "symmetry": "E (⊥ c)", "relative_intensity": 0, "raman_active": true, "kinetic_energy": "Zn 65%, S 26%"}, {"frequency_cm-1": 136, "symmetry": "A1 (∥ c)", "relative_intensity": 0, "raman_active": true, "kinetic_energy": "Zn 77%, S 22%"}, {"frequency_cm-1": 146, "symmetry": "A1 (∥ c)", "relative_intensity": 0, "raman_active": true, "kinetic_energy": "Zn 46%, Mn 31%, S 23%"}, {"frequency_cm-1": 198, "symmetry": "A1 (∥ c)", "relative_intensity": 0, "raman_active": true, "kinetic_energy": "Zn 69%, Mn 26%"}, {"frequency_cm-1": 266, "symmetry": "E (⊥ c)", "relative_intensity": 65, "raman_active": true, "kinetic_energy": "S 70%, Zn 30%", "motion": "stretches Zn–S"}, {"frequency_cm-1": 273, "symmetry": "E (⊥ c)", "relative_intensity": 79, "raman_active": true, "kinetic_energy": "S 70%, Zn 30%", "motion": "stretches Zn–S"}, {"frequency_cm-1": 274, "symmetry": "A1 (∥ c)", "relative_intensity": 100, "raman_active": true, "kinetic_energy": "S 66%, Zn 23%", "motion": "stretches Zn–S"}, {"frequency_cm-1": 277, "symmetry": "E (⊥ c)", "relative_intensity": 2, "raman_active": true, "kinetic_energy": "S 74%, Zn 26%", "motion": "stretches Zn–S"}, {"frequency_cm-1": 300, "symmetry": "E (⊥ c)", "relative_intensity": 38, "raman_active": true, "kinetic_energy": "S 66%, Mn 34%", "motion": "stretches Mn–S"}, {"frequency_cm-1": 322, "symmetry": "A1 (∥ c)", "relative_intensity": 0, "raman_active": true, "kinetic_energy": "S 86%"}, {"frequency_cm-1": 337, "symmetry": "A1 (∥ c)", "relative_intensity": 0, "raman_active": true, "kinetic_energy": "S 88%", "motion": "stretches Zn–S"}, {"frequency_cm-1": 341, "symmetry": "A1 (∥ c)", "relative_intensity": 0, "raman_active": true, "kinetic_energy": "S 76%", "motion": "stretches Zn–S and Mn–S"}]}, "structure": {"cell": {"a": 3.825, "c": 12.655}, "sites": [["Zn", "1a", 0, 0, 0], ["Zn", "1a", 0, 0, 0.4919], ["Zn", "1b", "1/3", "2/3", 0.2459], ["Mn", "1b", "1/3", "2/3", 0.745], ["S", "1a", 0, 0, 0.307], ["S", "1a", 0, 0, 0.8152], ["S", "1b", "1/3", "2/3", 0.0609], ["S", "1b", "1/3", "2/3", 0.5542]], "relaxed_in": "r²SCAN", "starting_structure": "a calculated one from the Materials Project"}, "ground_state": {"method": "r²SCAN", "program": "dft", "energy_above_hull_meV_per_atom": 10, "magnetic_order": "antiferromagnetic"}, "notes_on_the_results": {"notes": ["Those differ slightly, which adds to the error of any difference between the runs, and can by itself fail a check.", "The field's k-mesh was a little too coarse. So HSE06's response is corrected by half of the change that PBEsol+U shows from that mesh to a converged one, since HSE06's electronic permittivity changed by about that share in our tests. Uncorrected, the mean electronic permittivity is 5.05. In our tests HSE06's electronic permittivity was 5% below the measured one in MnO, and 7 to 25% below PBEsol+U's in four oxides.", "The Born charges, as means over directions and each element's atoms, are 1.99 for Zn, 1.83 for Mn and −1.95 for S.", "The remaining notes are on the crystal's structure and ground state.", "A non-collinear magnetic order, of which none was calculated, is likely to be lower.", "In its magnetic order, a distortion shifts atoms by up to 0.03 Å, which is averaged out in the structure that is given.", "Without a U, the gap in r²SCAN of a compound with moments on an open d shell can be several times too narrow."]}, "run_times": {"this_property": ["r²SCAN finite-difference Γ-point phonons with their ground state (32 atoms, 25 k-points, spin-polarised): 18 min on 16 vCPUs (AMD EPYC).", "r²SCAN single point with Berry-phase polarisation (32 atoms, 80 k-points, spin-polarised): 1.9 min on 4 vCPUs (Intel Xeon 6975P-C).", "r²SCAN single point with Berry-phase polarisation, 45 runs (32 atoms, 80 k-points, spin-polarised): 59 s to 3.0 min each on 16 vCPUs, summing to 68 min.", "r²SCAN single point with Berry-phase polarisation, 3 runs (32 atoms, 80 k-points, spin-polarised): 6 s each on one H100 GPU, summing to 18 s.", "HSE06 single point (32 atoms, 9 k-points, spin-polarised): 39 s on 16 vCPUs (AMD EPYC).", "HSE06 DFPT permittivity and Born charges with their ground state (32 atoms, 9 k-points, spin-polarised): 55 min on 32 vCPUs (AMD EPYC).", "PBEsol+U single point, 2 runs (32 atoms, spin-polarised): 34 s (18 k-points) and 2.0 min (64 k-points) on 4 vCPUs (Intel Xeon).", "PBEsol+U single point with band energies (32 atoms, 64 k-points, bands at 44 k-points, spin-polarised): 5 s on one H100 GPU.", "PBEsol+U single point with band energies (32 atoms, 64 k-points, bands at 5 k-points, spin-polarised): 81 s on 4 vCPUs (Intel Xeon 6975P-C).", "PBEsol+U DFPT permittivity and Born charges with their ground state (32 atoms, 9 k-points, spin-polarised): 41 s on one H100 GPU.", "PBEsol+U DFPT permittivity and Born charges with their ground state (32 atoms, 25 k-points, further k-points of its own for the field's response, spin-polarised): 3.3 min on 16 vCPUs (AMD EPYC).", "Together these used 54 vCPU-hours and 64 s of an H100."]}}